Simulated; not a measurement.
{"formula": "K4ZnU3N8", "space_group": "R-3m", "property": "electric field gradients and quadrupole couplings", "method": {"name": "r²SCAN", "program": "dft", "known_error": "In our tests on 74 crystals, 83 quadrupole couplings of various elements lay typically 10% from the measured ones, and within 25% four times in five, though small ones can be far off."}, "notes": ["The gradients are for atoms at rest. Vzz is the tensor's principal value of largest size. A coupling is the size of eQVzz/h, for the isotope's tabulated quadrupole moment Q (Stone, IAEA, INDC(NDS)-0833, 2021). A site's number counts its element's sites in the structure's order. The gradients are calculated with harder PAW data than usual, which can change the gradients at elements other than U by about a tenth.", "Spin–orbit coupling is left out, which can move the gradients at and beside U. In our tests it moved some heavy elements' by next to nothing, and Bi's in Bi₂Se₃ by over half.", "The remaining notes are on the crystal's structure and ground state.", "In our tests against measurement, r²SCAN bound U₂N₃ too strongly, by 0.12 to 0.15 eV per atom, though it had UN's formation energy right.", "The gap in r²SCAN is typically 20 to 30% too narrow, by our tests.", "With spin–orbit coupling a gap in r²SCAN is usually too narrow, so it needn't be nearer the real one than the gap without."], "caution": "Some of these results are doubtful; see the notes after them.", "structure": {"cell": {"a": 6.895, "c": 18.954}, "sites": [["K", "3a", 0, 0, 0], ["K", "9e", 0.5, 0, 0], ["Zn", "3b", 0, 0, 0.5], ["U", "9d", 0.5, 0, 0.5], ["N", "6c", 0, 0, 0.2219], ["N", "18h", 0.1526, 0.8474, 0.112]], "relaxed_in": "r²SCAN", "starting_structure": "a calculated one from the Alexandria database"}, "values": {"sites": {"K1": {"Vzz_1e21_V_per_m2": -6.07, "asymmetry": 0.0, "isotope": "39K", "quadrupole_coupling_size_MHz": 8.85, "highest_NQR_line_MHz": 4.43}, "K2": {"Vzz_1e21_V_per_m2": -4.84, "asymmetry": 0.14, "isotope": "39K", "quadrupole_coupling_size_MHz": 7.06, "highest_NQR_line_MHz": 3.54}, "Zn": {"Vzz_1e21_V_per_m2": 3.69, "asymmetry": 0.0, "isotope": "67Zn", "quadrupole_coupling_size_MHz": 10.9, "highest_NQR_line_MHz": 3.27}, "U": {"Vzz_1e21_V_per_m2": 74.8, "asymmetry": 0.82, "Vzz_axis": "at 64° to its shortest bond (to N)"}, "N1": {"Vzz_1e21_V_per_m2": 1.14, "asymmetry": 0.0, "isotope": "14N", "quadrupole_coupling_size_MHz": 0.564, "highest_NQR_line_MHz": 0.423}, "N2": {"Vzz_1e21_V_per_m2": -1.5, "asymmetry": 0.21, "isotope": "14N", "quadrupole_coupling_size_MHz": 0.743, "highest_NQR_line_MHz": 0.596}}}, "ground_state": {"method": "r²SCAN", "program": "dft", "energy_above_hull_meV_per_atom": 69, "magnetic_order": "none"}, "notes_on_the_results": {"notes": ["Where the asymmetry is near 1, Vzz's sign and axis say little."]}, "run_times": {"this_property": ["r²SCAN single point with electric field gradients (16 atoms, 196 k-points, 800 eV cutoff): 3.1 min on 4 vCPUs (Intel Xeon)."]}}